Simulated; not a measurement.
{"formula": "V5W4Pd", "space_group": "P4/mmm", "property": "orbital make-up of the electronic states", "method": {"name": "r²SCAN, with Löwdin's projections of the states", "program": "our DFT code", "known_error": "In our tests on 61 crystals, our DFT code and VASP agreed within 0.05 eV on a centre and 1 point on a share nine times in ten, but another choice of orbitals often changes a share by 10 to 60% of itself, and typically moves a centre by 0.1 eV, or by 0.3 for an early metal's d and 0.7 for a metal's p."}, "notes": ["Our DFT code projects the states on free atoms' orbitals, made orthogonal by Löwdin's method, and our own script averages over energy, so counts and shares are approximate.", "A shell's centre is the mean energy of the middle 80% of its filled states, over all its element's atoms, and its marks are the means around their 10% and 90% points. Its count includes its share of the bonds, so a formally empty shell has one too.", "Energies are from the Fermi level, and states are counted down to −12 eV, or −17 for V 3d and W 5d. A shell may have gaps between its marks, so its centre is a mean and needn't be a level. Weight in a distant band can pull a mark far out, and the centre too.", "Densities of states are of both spins, and are converged to about 5%, except beside narrow peaks and in dips. Those at the Fermi level are averaged over about 0.1 eV, so beside a steep edge they take in its tail.", "The rest of the states lies in shells that aren't named, such as most elements' outer s, or in no orbital, as between the atoms. Most metals' empty p shells aren't projected on, so their neighbours' counts and shares take in part of that weight.", "These states are calculated without spin–orbit coupling, which would split W 5d.", "The remaining notes are on the crystal's structure and ground state.", "r²SCAN can give a metal moments that are too large, or that the real one lacks, and can choose the wrong order."], "caution": "The crystal's structure or ground state is in some doubt; see the notes after the results.", "structure": {"cell": {"a": 3.074, "c": 15.307}, "sites": [["V", "1a", 0, 0, 0], ["V", "2g", 0, 0, 0.2006], ["V", "2g", 0, 0, 0.3955], ["W", "2h", 0.5, 0.5, 0.0997], ["W", "2h", 0.5, 0.5, 0.3007], ["Pd", "1d", 0.5, 0.5, 0.5]], "relaxed_in": "r²SCAN", "starting_structure": "a calculated one from the Alexandria database"}, "values": {"filled_shells": {"V 3d": {"electrons_per_atom": 3.9, "centre_eV": -1.77, "lower_mark_eV": -4.0, "upper_mark_eV": -0.4}, "W 5d": {"electrons_per_atom": 5.1, "centre_eV": -2.3, "lower_mark_eV": -4.2, "upper_mark_eV": -0.7}, "Pd 4d": {"electrons_per_atom": 9.2, "centre_eV": -3.96, "lower_mark_eV": -5.1, "upper_mark_eV": -2.0}}, "states_at_the_fermi_level_per_eV_per_atom": 0.8, "mean_states_per_eV_per_atom_in_ranges_from_the_fermi_level": {"−1.5 to 0 eV": 1.21, "−0.3 to 0 eV": 0.95, "0 to 0.3 eV": 0.62, "0 to 1.5 eV": 0.73}, "shares_at_the_fermi_level_percent": {"V 3d": 58, "W 5d": 22, "Pd 4d": 6, "the rest": 15}, "states_at_the_fermi_level_per_eV_per_atom_of_its_element": {"V 3d": 0.92, "W 5d": 0.44, "Pd 4d": 0.44}}, "ground_state": {"method": "r²SCAN", "program": "our DFT code", "energy_above_hull_meV_per_atom": 44, "magnetic_order": "ferromagnetic", "kind_of_order_is_decided_in_this_method": false}, "notes_on_the_results": {"notes": ["Within 1.5 eV of the Fermi level the density of states, per eV and atom and averaged over about 0.1 eV, is highest (1.50) at −0.70 eV. It stays above half of that from −2.68 to +0.03 eV, which reaches beyond those 1.5 eV. Within 1.5 eV of the Fermi level it is lowest (0.56) at +0.25 eV.", "The remaining notes are on the crystal's structure and ground state.", "The magnetic order is undecided, since the lowest states are too close to rank with confidence."]}, "run_times": {"this_property": ["Our DFT code, r²SCAN single point with density of states (10 atoms, 432 k-points, 2,205-point k-mesh for the density of states, spin-polarised): 36 s on 16 vCPUs (AMD EPYC)."]}}